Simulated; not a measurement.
{"material": "Nb₂Se₃ on Si(110)", "family": "metallic compounds on silicon and germanium", "design": {"semiconductor": "Si", "face": "(110)", "contact": "Nb2Se3"}, "name": "Nb₂Se₃ on Si(110)", "semiconductor": "Si", "semiconductor_face": "(110)", "contact": "Nb2Se3", "contact_structure": "relaxed from COD 2107255", "contact_space_group": "P2_1/m", "spin": "none, so any magnetic order is left out", "terminating_element": null, "segregated_element": null, "method": "Periodic cells of alternating semiconductor and contact, each with two interfaces and its own orientation of the contact, which takes the strain. The learned potential PET-MAD chose each cell's endings and arrangement. Our DFT code then relaxed all but the semiconductor's middle in r²SCAN (PAW, 480 eV). A barrier joins r²SCAN's Fermi level to the bulk's HSE06 band edges through the electrostatic potential in that middle, with spin–orbit coupling in the valence edge. It and the interface energy are means of the cell's two interfaces. The interface energy is against the bulk semiconductor and the strained contact, whose strain energy is the learned potential's, at the chemical potentials given, which are in the middle of any range that is left free, and against the pure element for any added atoms. That with no reservoir has each cell at the potentials that favour it least, of those that the two crystals allow. A relaxation has settled once its forces are under 0.12 eV/Å and the next step promises under 0.03 eV, or once they are under 0.35 eV/Å and two steps have gained under 0.03 eV.", "check_against_measurements": {"summary": "This method failed its comparison with measurements on such contacts. Against published barriers of 12 compound contacts on Si and Ge, half of them sputtered nitrides and most with one reading, it was 0.30 eV off (root mean square). The difference between two contacts was 0.36 eV off, which is worse than the 0.26 eV of predicting none, and had the right sign in only 7 of 18 pairs that differ by 0.2 eV or more. Three of the nitrides, including the worst miss, had an amorphous layer at the interface, which the calculation lacks, but it fails without them too. SiGe and interface energies are unchecked. So these values are this method's, and aren't known to be a real contact's.", "properties": {}}, "notes": ["every interface is clean and at 0 K; the search lets the outer 3 to 4 Å of each crystal mix, which for a reactive metal can take up most or all of the contact, as that may be only 11 Å thick", "the search is short and can miss the lowest arrangement, and the barriers have no image lowering or band bending", "the k-mesh is shifted to leave out the zone's centre, so states at a band's very edge aren't sampled; a negative barrier means that the Fermi level lies in the band, and its size is rough", "VASP supplied the band edges' small steps from the k-mesh to the true extrema, and the spin–orbit shift"], "caution": "Some of these results are doubtful; see the notes after them.", "electron_barrier_eV": 0.54, "hole_barrier_eV": 0.58, "hse06_band_gap_eV": 1.12, "interface_energy_J_per_m2": 0.94, "interface_energy_with_no_reservoir_J_per_m2": 1.41, "values_are": "means over the cells", "cells_without_a_result": 0, "barrier_standard_error_eV": 0.39, "barrier_standard_error_is": "from these cells' scatter", "chemical_potentials_against_the_elements_eV": {"Si": 0.0, "Nb": -1.25, "Se": -0.83}, "cells": [{"contact_face": "(100)", "contact_strains_percent": [1.4, -4.0], "area_angstrom2": 62.8, "formula": "Nb20Se32Si76", "electron_barrier_eV": 0.92, "hole_barrier_eV": 0.2, "interface_energy_J_per_m2": 1.13, "k_mesh": [4, 4, 1], "largest_force_eV_per_angstrom": 0.115, "relaxation_settled": true, "thickest_mixed_layer_angstrom": 0.3, "contact_atoms": 52, "contact_atoms_over_3.6_angstrom_from_the_semiconductors": 40, "structure_from_the_learned_potential": {"lattice_angstrom": [[3.846, 5.44, 0.0], [-7.693, 5.44, 0.0], [1.947, 0.171, 42.516]], "species": ["Se", "Se", "Nb", "Nb", "Se", "Se", "Se", "Se", "Nb", "Nb", "Se", "Si", "Si", "Si", "Si", "Se", "Si", "Si", "Si", "Si", "Si", "Si", "Si", "Si", "Si", "Si", "Si", "Si", "Si", "Si", "Si", "Si", "Si", "Si", "Si", "Si", "Si", "Si", "Si", "Si", "Si", "Si", "Si", "Si", "Si", "Si", "Si", "Si", "Si", "Si", "Si", "Si", "Si", "Si", "Si", "Si", "Si", "Si", "Si", "Si", "Si", "Si", "Si", "Si", "Si", "Si", "Si", "Si", "Si", "Si", "Si", "Si", "Si", "Si", "Si", "Si", "Si", "Si", "Si", "Si", "Si", "Si", "Si", "Si", "Se", "Si", "Si", "Si", "Si", "Se", "Nb", "Nb", "Se", "Se", "Se", "Se", "Nb", "Nb", "Se", "Se", "Nb", "Nb", "Se", "Se", "Se", "Se", "Nb", "Nb", "Se", "Se", "Nb", "Nb", "Se", "Se", "Se", "Se", "Nb", "Nb", "Se", "Se", "Nb", "Nb", "Se", "Se", "Se", "Se", "Nb", "Nb"], "cartesian_positions_angstrom": [[-0.427, 5.984, -16.309], [-2.239, 3.179, -16.148], [-5.31, 7.386, -16.035], [-3.385, 10.113, -16.006], [2.045, 4.227, -14.953], [0.133, 1.502, -14.897], [-1.538, 8.843, -14.764], [-3.488, 6.056, -14.729], [-3.813, 8.345, -13.702], [-5.75, 5.68, -13.62], [-0.446, 5.816, -12.916], [-1.818, 7.548, -11.807], [-5.625, 8.113, -11.771], [-3.414, 9.85, -11.649], [-4.706, 4.235, -11.605], [-1.821, 2.735, -11.554], [0.087, 4.117, -11.463], [-5.705, 6.949, -9.667], [-1.984, 6.639, -9.656], [-1.88, 1.413, -9.635], [-7.615, 5.541, -9.641], [-3.966, 5.349, -9.648], [0.038, 5.44, -9.536], [-1.961, 8.1, -7.762], [-3.811, 9.568, -7.726], [-1.905, 2.754, -7.691], [-5.731, 8.211, -7.688], [-3.89, 4.034, -7.708], [0.036, 4.1, -7.624], [-1.945, 6.796, -5.786], [-5.748, 6.814, -5.782], [-1.91, 1.371, -5.776], [-3.858, 5.414, -5.783], [0.021, 0.014, -5.775], [0.0, 5.469, -5.735], [-3.846, 4.08, -3.846], [-3.846, 9.519, -3.846], [0.0, 4.08, -3.846], [-1.923, 8.159, -3.846], [1.923, 2.72, -3.846], [-1.923, 2.72, -3.846], [-1.923, 6.8, -1.923], [-5.77, 6.8, -1.923], [-1.923, 1.36, -1.923], [-3.846, 5.44, -1.923], [0.0, 0.0, -1.923], [0.0, 5.44, -1.923], [-3.846, 4.08, 0.0], [-3.846, 9.519, 0.0], [0.0, 4.08, 0.0], [-1.923, 8.159, 0.0], [1.923, 2.72, 0.0], [-1.923, 2.72, 0.0], [-1.923, 6.8, 1.923], [-5.77, 6.8, 1.923], [-1.923, 1.36, 1.923], [-3.846, 5.44, 1.923], [0.0, 0.0, 1.923], [0.0, 5.44, 1.923], [-3.846, 4.08, 3.846], [-3.846, 9.519, 3.846], [0.0, 4.08, 3.846], [-1.923, 8.159, 3.846], [1.923, 2.72, 3.846], [-1.923, 2.72, 3.846], [-1.923, 6.771, 5.736], [-5.791, 6.787, 5.776], [-1.911, 1.387, 5.784], [-3.86, 5.43, 5.776], [-0.021, -0.014, 5.781], [0.023, 5.444, 5.787], [-1.961, 8.14, 7.623], [-1.878, 2.769, 7.708], [-3.887, 9.469, 7.686], [-3.864, 4.044, 7.689], [1.886, 2.674, 7.726], [0.038, 4.145, 7.765], [-1.964, 6.798, 9.532], [-5.846, 6.693, 9.636], [-1.801, 1.456, 9.649], [-3.89, 5.384, 9.633], [0.061, 5.606, 9.662], [-3.911, 10.732, 9.665], [-2.015, 8.117, 11.458], [-3.96, 4.065, 11.554], [-1.047, 2.564, 11.607], [1.499, 2.382, 11.644], [-4.005, 9.553, 11.762], [-0.098, 4.698, 11.814], [-1.484, 6.419, 12.91], [-0.018, 1.121, 13.627], [1.884, 3.888, 13.698], [1.563, 6.176, 14.734], [-0.39, 3.393, 14.772], [-5.902, 5.292, 14.89], [-3.969, 8.012, 14.948], [1.464, 2.119, 16.003], [3.392, 4.848, 16.034], [-3.523, 3.612, 16.152], [-1.514, 6.266, 16.284], [-1.273, 3.925, 17.317], [0.782, 6.814, 17.292], [-0.403, 1.411, 17.874], [1.494, 4.138, 17.844], [-4.636, 6.432, 18.242], [-2.715, 9.156, 18.246], [-3.852, 3.833, 18.672], [-1.953, 6.576, 18.726], [-1.59, 4.284, 19.789], [0.338, 6.988, 19.769], [-6.497, 5.719, 20.122], [-4.58, 8.416, 20.117], [0.828, 2.569, 21.185], [2.75, 5.278, 21.152], [-4.655, 4.394, 21.328], [-2.73, 7.127, 21.352], [-5.017, 6.685, 22.386], [-3.092, 9.428, 22.394], [-2.234, 2.676, 22.743], [-0.32, 5.427, 22.754], [0.03, 3.142, 23.848], [1.977, 5.809, 23.783], [-6.885, 5.979, 24.271], [-4.955, 8.689, 24.27], [-3.434, 5.57, 24.632], [-1.478, 8.279, 24.671], [-2.552, 3.081, 25.21], [-0.796, 5.574, 25.234]]}, "structure_relaxed_in_r2scan": {"lattice_angstrom": [[3.846, 5.44, 0.0], [-7.693, 5.44, 0.0], [1.907, 0.089, 42.45]], "species": ["Se", "Se", "Nb", "Nb", "Se", "Se", "Se", "Se", "Nb", "Nb", "Se", "Si", "Si", "Si", "Si", "Se", "Si", "Si", "Si", "Si", "Si", "Si", "Si", "Si", "Si", "Si", "Si", "Si", "Si", "Si", "Si", "Si", "Si", "Si", "Si", "Si", "Si", "Si", "Si", "Si", "Si", "Si", "Si", "Si", "Si", "Si", "Si", "Si", "Si", "Si", "Si", "Si", "Si", "Si", "Si", "Si", "Si", "Si", "Si", "Si", "Si", "Si", "Si", "Si", "Si", "Si", "Si", "Si", "Si", "Si", "Si", "Si", "Si", "Si", "Si", "Si", "Si", "Si", "Si", "Si", "Si", "Si", "Si", "Si", "Se", "Si", "Si", "Si", "Si", "Se", "Nb", "Nb", "Se", "Se", "Se", "Se", "Nb", "Nb", "Se", "Se", "Nb", "Nb", "Se", "Se", "Se", "Se", "Nb", "Nb", "Se", "Se", "Nb", "Nb", "Se", "Se", "Se", "Se", "Nb", "Nb", "Se", "Se", "Nb", "Nb", "Se", "Se", "Se", "Se", "Nb", "Nb"], "cartesian_positions_angstrom": [[-0.331, 5.978, -16.309], [-2.175, 3.203, -16.18], [-5.22, 7.381, -16.02], [-3.332, 10.108, -16.026], [2.12, 4.237, -14.915], [0.23, 1.474, -14.839], [-1.511, 8.894, -14.748], [-3.39, 6.091, -14.723], [-3.797, 8.356, -13.614], [-5.576, 5.764, -13.521], [-0.426, 5.847, -12.902], [-1.811, 7.615, -11.758], [-5.774, 7.995, -11.815], [-3.332, 9.91, -11.655], [-4.568, 4.256, -11.569], [-1.893, 2.74, -11.559], [0.04, 4.108, -11.462], [-5.735, 6.938, -9.641], [-1.963, 6.657, -9.634], [-1.891, 1.388, -9.633], [-7.615, 5.522, -9.602], [-3.949, 5.392, -9.6], [0.034, 5.414, -9.534], [-1.952, 8.107, -7.746], [-3.821, 9.548, -7.705], [-1.917, 2.731, -7.696], [-5.744, 8.204, -7.675], [-3.885, 4.036, -7.693], [0.02, 4.083, -7.62], [-1.943, 6.798, -5.782], [-5.753, 6.807, -5.775], [-1.915, 1.362, -5.773], [-3.855, 5.416, -5.775], [0.016, 0.006, -5.771], [-0.007, 5.46, -5.74], [-3.846, 4.08, -3.846], [-3.846, 9.519, -3.846], [0.0, 4.08, -3.846], [-1.923, 8.159, -3.846], [1.923, 2.72, -3.846], [-1.923, 2.72, -3.846], [-1.923, 6.8, -1.923], [-5.77, 6.8, -1.923], [-1.923, 1.36, -1.923], [-3.846, 5.44, -1.923], [0.0, 0.0, -1.923], [0.0, 5.44, -1.923], [-3.846, 4.08, 0.0], [-3.846, 9.519, 0.0], [0.0, 4.08, 0.0], [-1.923, 8.159, 0.0], [1.923, 2.72, 0.0], [-1.923, 2.72, 0.0], [-1.923, 6.8, 1.923], [-5.77, 6.8, 1.923], [-1.923, 1.36, 1.923], [-3.846, 5.44, 1.923], [0.0, 0.0, 1.923], [0.0, 5.44, 1.923], [-3.846, 4.08, 3.846], [-3.846, 9.519, 3.846], [0.0, 4.08, 3.846], [-1.923, 8.159, 3.846], [1.923, 2.72, 3.846], [-1.923, 2.72, 3.846], [-1.914, 6.78, 5.741], [-5.785, 6.795, 5.771], [-1.914, 1.384, 5.775], [-3.854, 5.44, 5.772], [-0.015, -0.006, 5.775], [0.021, 5.442, 5.781], [-1.942, 8.161, 7.619], [-1.882, 2.766, 7.692], [-3.872, 9.478, 7.675], [-3.85, 4.071, 7.695], [1.899, 2.693, 7.704], [0.03, 4.135, 7.746], [-1.958, 6.828, 9.531], [-5.847, 6.723, 9.603], [-1.819, 1.411, 9.599], [-3.88, 5.416, 9.632], [0.041, 5.589, 9.632], [-3.879, 10.746, 9.64], [-1.966, 8.136, 11.458], [-3.881, 4.063, 11.556], [-1.195, 2.55, 11.566], [1.411, 2.339, 11.654], [-3.843, 9.69, 11.813], [-0.11, 4.632, 11.756], [-1.5, 6.396, 12.897], [-0.191, 1.048, 13.521], [1.876, 3.897, 13.612], [1.468, 6.162, 14.722], [-0.409, 3.358, 14.748], [-5.996, 5.34, 14.839], [-4.042, 8.018, 14.914], [1.411, 2.146, 16.027], [3.299, 4.873, 16.02], [-3.589, 3.613, 16.179], [-1.593, 6.283, 16.304], [-1.291, 3.915, 17.275], [0.773, 6.789, 17.24], [-0.444, 1.399, 17.874], [1.451, 4.137, 17.857], [-4.707, 6.438, 18.179], [-2.768, 9.148, 18.193], [-3.91, 3.889, 18.666], [-2.093, 6.541, 18.741], [-1.614, 4.247, 19.742], [0.272, 6.995, 19.691], [-6.51, 5.687, 20.084], [-4.595, 8.398, 20.076], [0.811, 2.54, 21.138], [2.74, 5.258, 21.118], [-4.67, 4.368, 21.311], [-2.754, 7.088, 21.33], [-5.043, 6.66, 22.365], [-3.111, 9.388, 22.373], [-2.243, 2.659, 22.708], [-0.286, 5.354, 22.757], [0.053, 3.022, 23.782], [2.079, 5.802, 23.707], [-6.847, 5.91, 24.27], [-4.938, 8.639, 24.256], [-3.419, 5.509, 24.574], [-1.466, 8.209, 24.593], [-2.566, 3.0, 25.175], [-0.792, 5.552, 25.208]]}}, {"contact_face": "(10-1)", "contact_strains_percent": [-4.0, -5.8], "area_angstrom2": 62.8, "formula": "Nb18Se34Si74", "electron_barrier_eV": 0.15, "hole_barrier_eV": 0.97, "interface_energy_J_per_m2": 0.74, "rough_electron_barriers_at_the_semiconductors_upper_and_lower_faces_from_the_field_in_its_middle_eV": [0.26, 0.04], "k_mesh": [4, 4, 1], "largest_force_eV_per_angstrom": 0.084, "relaxation_settled": true, "thickest_mixed_layer_angstrom": 0.0, "contact_atoms": 52, "contact_atoms_over_3.6_angstrom_from_the_semiconductors": 42, "structure_from_the_learned_potential": {"lattice_angstrom": [[3.846, 5.44, 0.0], [-7.693, 5.44, 0.0], [0.942, -4.136, 42.592]], "species": ["Se", "Se", "Se", "Se", "Se", "Nb", "Nb", "Se", "Se", "Se", "Si", "Si", "Si", "Si", "Si", "Si", "Si", "Si", "Si", "Si", "Si", "Si", "Si", "Si", "Si", "Si", "Si", "Si", "Si", "Si", "Si", "Si", "Si", "Si", "Si", "Si", "Si", "Si", "Si", "Si", "Si", "Si", "Si", "Si", "Si", "Si", "Si", "Si", "Si", "Si", "Si", "Si", "Si", "Si", "Si", "Si", "Si", "Si", "Si", "Si", "Si", "Si", "Si", "Si", "Si", "Si", "Si", "Si", "Si", "Si", "Si", "Si", "Si", "Si", "Si", "Si", "Si", "Si", "Si", "Si", "Si", "Si", "Si", "Si", "Se", "Se", "Se", "Se", "Se", "Se", "Se", "Se", "Se", "Se", "Nb", "Nb", "Nb", "Nb", "Nb", "Nb", "Nb", "Nb", "Se", "Se", "Se", "Se", "Se", "Se", "Se", "Se", "Se", "Se", "Se", "Se", "Nb", "Nb", "Nb", "Nb", "Nb", "Nb", "Nb", "Nb", "Se", "Se", "Se", "Se"], "cartesian_positions_angstrom": [[-2.24, 5.168, -17.478], [-0.309, 7.884, -17.473], [-1.348, 2.546, -15.401], [0.528, 5.235, -15.282], [-3.839, 4.362, -13.833], [-1.252, 4.408, -13.686], [0.862, 7.238, -13.678], [-1.757, 7.009, -13.6], [3.417, 5.578, -13.244], [-5.758, 8.086, -11.561], [-1.812, 2.626, -11.576], [-2.008, 8.161, -11.556], [-3.819, 3.929, -11.558], [0.056, 4.183, -11.543], [-3.897, 9.643, -11.547], [-3.846, 5.426, -9.704], [-1.934, 6.778, -9.656], [0.033, 5.461, -9.596], [-5.772, 6.778, -9.567], [-1.89, 1.387, -9.582], [3.829, 5.433, -9.556], [-1.92, 8.134, -7.711], [-3.854, 4.079, -7.738], [1.929, 2.738, -7.674], [0.009, 4.101, -7.678], [-1.91, 2.749, -7.681], [-3.824, 9.509, -7.653], [-1.919, 6.794, -5.774], [-5.764, 6.795, -5.766], [-1.919, 1.372, -5.768], [-3.846, 5.432, -5.791], [0.002, 0.007, -5.754], [0.01, 5.448, -5.758], [-3.846, 4.08, -3.846], [-3.846, 9.519, -3.846], [0.0, 4.08, -3.846], [-1.923, 8.159, -3.846], [1.923, 2.72, -3.846], [-1.923, 2.72, -3.846], [-1.923, 6.8, -1.923], [-5.77, 6.8, -1.923], [-1.923, 1.36, -1.923], [-3.846, 5.44, -1.923], [0.0, 0.0, -1.923], [0.0, 5.44, -1.923], [-3.846, 4.08, 0.0], [-3.846, 9.519, 0.0], [0.0, 4.08, 0.0], [-1.923, 8.159, 0.0], [1.923, 2.72, 0.0], [-1.923, 2.72, 0.0], [-1.923, 6.8, 1.923], [-5.77, 6.8, 1.923], [-1.923, 1.36, 1.923], [-3.846, 5.44, 1.923], [0.0, 0.0, 1.923], [0.0, 5.44, 1.923], [-3.846, 4.08, 3.846], [-3.846, 9.519, 3.846], [0.0, 4.08, 3.846], [-1.923, 8.159, 3.846], [1.923, 2.72, 3.846], [-1.923, 2.72, 3.846], [-1.919, 6.797, 5.762], [-5.773, 6.798, 5.806], [-1.932, 1.353, 5.747], [-3.845, 5.438, 5.791], [-0.009, -0.003, 5.782], [0.001, 5.443, 5.74], [-1.912, 8.191, 7.656], [-0.008, 4.09, 7.65], [-3.863, 9.483, 7.691], [-1.926, 2.679, 7.682], [-3.837, 4.099, 7.742], [-5.791, 8.144, 7.764], [-1.912, 6.808, 9.528], [-0.056, 5.364, 9.622], [-3.804, 10.801, 9.626], [-1.828, 1.395, 9.674], [-3.837, 5.463, 9.711], [-5.861, 6.827, 9.762], [-0.85, 3.388, 10.861], [-2.116, 7.936, 11.578], [-2.864, 4.433, 11.652], [-3.549, 9.705, 11.697], [1.107, 2.497, 11.734], [-4.046, 2.842, 12.814], [-2.982, 6.302, 13.019], [-1.768, 3.427, 15.267], [0.152, 6.108, 15.304], [-0.327, 0.357, 15.269], [1.617, 3.063, 15.291], [-2.878, 8.305, 15.729], [-4.814, 5.542, 15.734], [-2.337, 5.869, 16.074], [-4.244, 3.115, 16.091], [0.141, 4.092, 17.064], [-1.783, 1.382, 17.056], [-4.692, 9.576, 17.18], [-6.624, 6.831, 17.174], [-2.253, 7.833, 18.22], [-4.178, 5.11, 18.218], [-1.701, 5.398, 18.516], [-3.62, 2.677, 18.534], [1.505, 5.175, 18.913], [-0.413, 2.447, 18.914], [-4.742, 7.551, 19.053], [-6.664, 4.832, 19.06], [-2.152, 7.758, 21.334], [-4.076, 5.039, 21.339], [-0.705, 4.694, 21.478], [-2.622, 1.972, 21.48], [2.502, 4.464, 21.876], [0.582, 1.744, 21.892], [-4.636, 7.478, 22.182], [-6.563, 4.755, 22.176], [-2.188, 5.743, 23.215], [-4.111, 3.018, 23.211], [0.667, 5.761, 23.333], [-1.253, 3.046, 23.334], [-4.551, 9.459, 24.343], [-6.482, 6.738, 24.359], [-3.995, 7.017, 24.647], [-5.912, 4.3, 24.632], [-0.799, 6.799, 25.114], [-2.721, 4.076, 25.112]]}, "structure_relaxed_in_r2scan": {"lattice_angstrom": [[3.846, 5.44, 0.0], [-7.693, 5.44, 0.0], [1.059, -4.104, 42.634]], "species": ["Se", "Se", "Se", "Se", "Se", "Nb", "Nb", "Se", "Se", "Se", "Si", "Si", "Si", "Si", "Si", "Si", "Si", "Si", "Si", "Si", "Si", "Si", "Si", "Si", "Si", "Si", "Si", "Si", "Si", "Si", "Si", "Si", "Si", "Si", "Si", "Si", "Si", "Si", "Si", "Si", "Si", "Si", "Si", "Si", "Si", "Si", "Si", "Si", "Si", "Si", "Si", "Si", "Si", "Si", "Si", "Si", "Si", "Si", "Si", "Si", "Si", "Si", "Si", "Si", "Si", "Si", "Si", "Si", "Si", "Si", "Si", "Si", "Si", "Si", "Si", "Si", "Si", "Si", "Si", "Si", "Si", "Si", "Si", "Si", "Se", "Se", "Se", "Se", "Se", "Se", "Se", "Se", "Se", "Se", "Nb", "Nb", "Nb", "Nb", "Nb", "Nb", "Nb", "Nb", "Se", "Se", "Se", "Se", "Se", "Se", "Se", "Se", "Se", "Se", "Se", "Se", "Nb", "Nb", "Nb", "Nb", "Nb", "Nb", "Nb", "Nb", "Se", "Se", "Se", "Se"], "cartesian_positions_angstrom": [[-2.324, 5.106, -17.369], [-0.399, 7.82, -17.366], [-1.447, 2.496, -15.358], [0.477, 5.155, -15.219], [-3.94, 4.332, -13.833], [-1.335, 4.343, -13.654], [0.758, 7.179, -13.643], [-1.867, 6.968, -13.514], [3.493, 5.499, -13.258], [-5.763, 8.074, -11.588], [-1.862, 2.589, -11.595], [-2.006, 8.127, -11.501], [-3.837, 3.921, -11.549], [0.066, 4.214, -11.574], [-3.878, 9.607, -11.542], [-3.848, 5.425, -9.701], [-1.928, 6.75, -9.618], [0.042, 5.447, -9.595], [-5.77, 6.783, -9.581], [-1.883, 1.379, -9.589], [3.84, 5.42, -9.574], [-1.921, 8.129, -7.704], [-3.856, 4.073, -7.744], [1.934, 2.729, -7.68], [0.016, 4.091, -7.675], [-1.909, 2.739, -7.687], [-3.824, 9.509, -7.66], [-1.92, 6.791, -5.768], [-5.76, 6.792, -5.768], [-1.919, 1.373, -5.769], [-3.845, 5.424, -5.795], [0.002, 0.004, -5.759], [0.01, 5.445, -5.76], [-3.846, 4.08, -3.846], [-3.846, 9.519, -3.846], [0.0, 4.08, -3.846], [-1.923, 8.159, -3.846], [1.923, 2.72, -3.846], [-1.923, 2.72, -3.846], [-1.923, 6.8, -1.923], [-5.77, 6.8, -1.923], [-1.923, 1.36, -1.923], [-3.846, 5.44, -1.923], [0.0, 0.0, -1.923], [0.0, 5.44, -1.923], [-3.846, 4.08, 0.0], [-3.846, 9.519, 0.0], [0.0, 4.08, 0.0], [-1.923, 8.159, 0.0], [1.923, 2.72, 0.0], [-1.923, 2.72, 0.0], [-1.923, 6.8, 1.923], [-5.77, 6.8, 1.923], [-1.923, 1.36, 1.923], [-3.846, 5.44, 1.923], [0.0, 0.0, 1.923], [0.0, 5.44, 1.923], [-3.846, 4.08, 3.846], [-3.846, 9.519, 3.846], [0.0, 4.08, 3.846], [-1.923, 8.159, 3.846], [1.923, 2.72, 3.846], [-1.923, 2.72, 3.846], [-1.924, 6.801, 5.754], [-5.776, 6.806, 5.802], [-1.932, 1.369, 5.753], [-3.849, 5.441, 5.784], [-0.013, 0.006, 5.775], [-0.003, 5.445, 5.741], [-1.926, 8.196, 7.64], [-0.011, 4.115, 7.661], [-3.873, 9.499, 7.682], [-1.927, 2.69, 7.686], [-3.848, 4.1, 7.728], [-5.796, 8.161, 7.748], [-1.942, 6.818, 9.508], [-0.07, 5.401, 9.644], [-3.818, 10.814, 9.614], [-1.85, 1.403, 9.687], [-3.86, 5.462, 9.691], [-5.879, 6.841, 9.736], [-0.891, 3.424, 10.875], [-2.164, 7.929, 11.554], [-2.939, 4.432, 11.647], [-3.539, 9.752, 11.682], [1.102, 2.524, 11.716], [-4.101, 2.818, 12.783], [-3.024, 6.292, 13.006], [-1.772, 3.408, 15.272], [0.145, 6.094, 15.3], [-0.332, 0.337, 15.355], [1.605, 3.05, 15.372], [-2.851, 8.26, 15.76], [-4.789, 5.508, 15.765], [-2.316, 5.826, 16.158], [-4.228, 3.086, 16.175], [0.092, 4.11, 17.094], [-1.828, 1.396, 17.084], [-4.673, 9.537, 17.249], [-6.604, 6.8, 17.246], [-2.26, 7.817, 18.266], [-4.183, 5.095, 18.269], [-1.712, 5.389, 18.624], [-3.633, 2.668, 18.639], [1.5, 5.162, 18.941], [-0.422, 2.433, 18.943], [-4.752, 7.54, 19.105], [-6.676, 4.821, 19.112], [-2.106, 7.713, 21.431], [-4.028, 4.993, 21.434], [-0.655, 4.649, 21.598], [-2.576, 1.926, 21.601], [2.553, 4.416, 21.958], [0.632, 1.698, 21.968], [-4.588, 7.428, 22.301], [-6.514, 4.709, 22.296], [-2.172, 5.728, 23.29], [-4.1, 3.0, 23.289], [0.741, 5.702, 23.465], [-1.18, 2.985, 23.462], [-4.543, 9.44, 24.454], [-6.466, 6.718, 24.461], [-3.977, 6.994, 24.772], [-5.895, 4.279, 24.763], [-0.764, 6.765, 25.189], [-2.686, 4.046, 25.185]]}}], "notes_on_the_results": {"notes": ["at electron barriers under 0.11 eV the Fermi level is inside r²SCAN's own conduction band, whose electrons may hold the barrier up", "at hole barriers under 0.25 eV the Fermi level is inside r²SCAN's own valence band, whose holes may hold the barrier up", "the search could add or remove atoms at the chemical potentials given, as if from a reservoir, and the interface energy includes what that gained; had the two crystals been their only source, with pure elements left over, the same cells would give 1.41 J/m², or less if those elements reacted in turn"]}, "run_times": ["structure search with the learned potential PET-MAD, 2 runs (126 to 128 atoms): 628 to 728 s each on 16 vCPUs (AMD EPYC).", "r²SCAN relaxation in our DFT code, 2 runs (126 to 128 atoms): 133 to 218 s each on 16 vCPUs (AMD EPYC).", "r²SCAN single point in our DFT code (128 atoms): 457 s on 16 vCPUs (AMD EPYC).", "r²SCAN single point in our DFT code (126 atoms): 114 s on 16 vCPUs (AMD EPYC)."]}